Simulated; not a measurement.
{"formula": "YAg2Al2", "space_group": "I4/mmm", "property": "electric field gradients and quadrupole couplings", "method": {"name": "r²SCAN", "program": "dft", "known_error": "In our tests on 74 crystals, 83 quadrupole couplings of various elements lay typically 10% from the measured ones, and within 25% four times in five, though small ones can be far off."}, "notes": ["The gradients are for atoms at rest. Vzz is the tensor's principal value of largest size. A coupling is the size of eQVzz/h, for the isotope's tabulated quadrupole moment Q (Stone, IAEA, INDC(NDS)-0833, 2021)."], "caution": "Some of these results are doubtful; see the notes after them.", "values": {"sites": {"Y": {"Vzz_1e21_V_per_m2": 4.38, "asymmetry": 0.0}, "Ag": {"Vzz_1e21_V_per_m2": -1.09, "asymmetry": 0.0}, "Al": {"Vzz_1e21_V_per_m2": -0.79, "asymmetry": 0.0, "Vzz_axis": "along c", "isotope": "27Al", "quadrupole_coupling_size_MHz": 2.81, "highest_NQR_line_MHz": 0.842}}}, "structure": {"cell": {"a": 4.181, "c": 11.433}, "sites": [["Y", "2a", 0, 0, 0], ["Ag", "4e", 0, 0, 0.3838], ["Al", "4d", 0, 0.5, 0.25]], "relaxed_in": "r²SCAN", "starting_structure": "a calculated one from the Open Quantum Materials Database"}, "ground_state": {"method": "r²SCAN", "program": "dft", "energy_above_hull_meV_per_atom": 85, "magnetic_order": "none"}, "notes_on_the_results": {"notes": ["By Löwdin's projections, Al's p orbital along the axis of Vzz holds 0.99 electrons, and the two across it 0.78 each on average. These counts move charge from anions to cations, so they compare only between sites with like neighbours, and to about 0.03 electron. In our tests such counts followed large changes of a gradient, but not always those of about 10%.", "At Y and Ag, a coarser mesh of k-points may change the gradient by up to a quarter, or by 0.04 × 10²¹ V/m² where it is small."]}, "run_times": {"this_property": ["r²SCAN single point with electric field gradients, 2 runs (5 atoms): 17 s (1,944 k-points) and 27 s (4,000 k-points) on 4 vCPUs (Intel Xeon).", "r²SCAN single point (5 atoms, 864 k-points): 14 s on 4 vCPUs (Intel Xeon).", "Together these used 3.9 vCPU-minutes."]}}